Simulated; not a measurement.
{"formula": "SbP4O12", "space_group": "C2/c", "property": "magnetic ground state among collinear orders", "method": {"name": "r²SCAN", "program": "dft", "known_error": "On insulators without a U in our tests, it told rightly whether a magnet has a net moment or is an antiferromagnet in 124 of 135, missed measured ordered moments by 0.4 μB on average, and gave an order to 9 of 22 that really have none. Its competing phases and elements may have used any of our builds. Put on one zero, their energies agreed within 0.13 meV per atom in nine of ten, but about one magnetic run in fifty ended in another state."}, "notes": ["The moments are spins alone, and a site's is that within a sphere whose radius is about 0.4 of its atom's shortest bond.", "A label such as O1 counts that element's sites, in the structure's order.", "The values with spin–orbit coupling rest on a further run, with no atom moved and the spins started along c. All the others leave it out."], "caution": "Some of these results are doubtful; see the notes after them.", "values": {"magnetic_order": "antiferromagnetic", "kind_of_order_is_decided_in_this_method": true, "net_moment_μB_per_formula_unit": 0.0, "site_moments_μB": {"Sb": [0.2, -0.2], "O1": [0.03, -0.03], "O2": [0.03, -0.03], "O3": [0.06, -0.06], "O4": [0.07, -0.07]}, "with_spin_orbit": {"sizes_of_spin_moments_μB": {"Sb": 0.2}}, "without_it_on_the_same_k_points": {"sizes_of_spin_moments_μB": {"Sb": 0.2}}, "list_of_orders": [{"order": "the ground state's order (spins opposed in none of the Sb–Sb pairs at 5.36 Å, all at 6.23 Å and half at 6.50 Å)", "energy_meV_per_magnetic_atom": -4.0}, {"order": "spins opposed in all of the Sb–Sb pairs at 5.36 Å, all at 6.23 Å and none at 6.50 Å", "energy_meV_per_magnetic_atom": -3.5}, {"order": "spins opposed in all of the Sb–Sb pairs at 5.36 Å, all at 6.23 Å and all at 6.50 Å", "energy_meV_per_magnetic_atom": -3.0}, {"order": "spins opposed in half of the Sb–Sb pairs at 5.36 Å, half at 6.23 Å and none at 6.50 Å", "energy_meV_per_magnetic_atom": -2.7}, {"order": "parallel spins", "energy_meV_per_magnetic_atom": 0}]}, "structure": {"cell": {"a": 15.633, "b": 7.065, "c": 9.123, "beta": 124.24}, "sites": [["Sb", "4e", 0, 0.1996, 0.25], ["P", "8f", 0.1369, 0.4709, 0.1243], ["P", "8f", 0.1423, 0.1314, 0.6866], ["O", "8f", 0.0586, 0.0478, 0.6968], ["O", "8f", 0.0641, 0.4897, 0.4326], ["O", "8f", 0.1217, 0.3015, 0.2069], ["O", "8f", 0.131, 0.1171, 0.5112], ["O", "8f", 0.1525, 0.3478, 0.742], ["O", "8f", 0.25, 0.451, 0.1609]], "relaxed_in": "r²SCAN", "starting_structure": "a calculated one from the Materials Project"}, "ground_state": {"method": "r²SCAN", "program": "dft", "energy_above_hull_meV_per_atom": 42}, "notes_on_the_results": {"notes": ["By their coarse meshes of k-points, the list's energies can be several meV off.", "Learned potentials relaxed some other structures of this formula and put them higher, and DFT didn't calculate them, so one may still be lower.", "Spins are parallel out to 5.36 Å, and opposed in all of the Sb–Sb pairs at 6.23 Å and in half at 6.50 Å. The spins form (110) layers 2.5 to 3.7 Å apart, two up and two down.", "This is the lowest state found from ten collinear starts. The list's distances and energies, per Sb, are from rougher runs with fewer k-points, on the structure relaxed from parallel spins. With the full k-points, and relaxed only where that promised a gain, this state lies 4.0 meV per Sb below parallel spins. Relaxing this order promised next to no gain, so its structure is the one to which the parallel start relaxed. The list leaves out further states, from −2.4 up.", "Where a spin is spread over several atoms, as here, the gap in r²SCAN was typically about half of HSE06's in our tests.", "By the formula's charges, its Sb has a partly filled s shell, so in the real crystal those ions may split into two valences, and have no moments. In our tests the lowest forms of BaBiO₃, SrBiO₃ and BiO₂ had two Bi sites and no moments."]}}